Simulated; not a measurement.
{"material": "GaN with Ca on 8.33% of the cation sites and Zr on 8.33% of the cation sites, as a (0001) film at -2% biaxial strain", "series": ["GaN with 4 X on cation sites and 4 Zr on cation sites, in a cell of 48 formula units, as a film at -2% strain: the element X changes", "GaN with 4 Ca on cation sites and 4 X on cation sites, in a cell of 48 formula units, as a film at -2% strain: the element X changes", "GaN with 4 Ca on cation sites and 4 Zr on cation sites, in a cell of 48 formula units, as a film: the strain changes", "GaN with n Ca on cation sites and n Zr on cation sites, in a cell of 48 formula units, as a film at -2% strain: the number n changes"], "method": "Plane-wave PAW DFT in our DFT code, with static nuclei, in a neutral periodic cell of 48 formula units, Ga40Ca4Zr4N48. Structures were searched with the learned potential PET-MAD, which also proposed the steps, and relaxed on r²SCAN+rVV10's forces at the k-point (¼, ¼, ¼). Values in r²SCAN, PBEsol and LDA are each relaxed again in that functional, on its own lattice, and HSE06's are single points on the r²SCAN+rVV10 structures. Energies, gaps and charges are taken on four k-points that include Γ, after a search for lower electronic states, which also tries spin in the main method, and in the others if the gap is narrow. A gap is between the last filled and the first empty level there, a defect's included. The smooth cutoff is centred at 570 eV, or 510 eV in HSE06. The film is a bulk cell with no surfaces, whose plane is held at this strain from the same composition's stress-free wurtzite phase (positive is tensile). Its height is free. The cations are in one fixed quasi-random arrangement. Coordinations are Hoppe's effective ones, with their weighted bond lengths. The layered structure is the wurtzite's own cell, relaxed with each column's mean buckling held at zero, so it needn't be a minimum. Two cells' levels are lined up by the mean electrostatic potential at their N atoms. There is no vibrational, surface or interface energy.", "known_errors": ["The checks against measurements give mean differences, for r²SCAN+rVV10 unless another method is named. Our marks were set beforehand. A value's is in brackets, and changes between compositions or stresses have to be within 50% of their size, with 80% going the right way.", "The lattice constant a, against AlScN and GaScN films: 0.8% off on 13 values (mark 1%); the changes are 31% off; 9 of 9 go the right way. This met our marks.", "The ratio c/a, against AlScN, AlBN, GaScN and ZnMgO films: 0.9% off on 20 values (mark 1.5%); the changes are 33% off; 12 of 12 go the right way. This met our marks.", "The HSE06 gap, against AlScN, AlBN, AlYN and ZnMgO films: 12% off on 13 values (mark 10%); the changes are 39% off; 7 of 8 go the right way. This missed our marks.", "The dopant's share past which rock salt is lower than wurtzite, against where it first appears in films: 33% off on 4 values (mark 25%). This missed our marks. It's 49% against 35 to 40% in AlScN, 37% against 58% in ZnMgO, and 19% against 30% in AlCrN.", "Other dopants weren't checked, nor the effects of vacancies or strain.", "VASP's r²SCAN+rVV10 differs by 1% on 7 energies (of 339 meV per formula unit on average).", "In undoped crystals, on 33 energies (of 350 meV per formula unit on average), the differences from the RPA are 3% for r²SCAN+rVV10, 5% for r²SCAN, 9% for PBEsol, 6% for LDA and 4% for HSE06.", "A doped cell's stress-free phases are searched twice, the second time harder. So a lower form may remain.", "Another quasi-random arrangement of the dopants changed 36 energies between phases by 5% on average, and 27 meV per formula unit at most."], "energy_over_the_wurtzite_phase_meV_per_formula_unit": {"layered hexagonal (held flat)": {"r²SCAN+rVV10": 531.8, "r²SCAN": 514.1, "PBEsol": 501.3, "LDA": 528.0, "HSE06": 523.5, "methods_agree_on_the_sign": "yes"}}, "lowest_of_these": {"r²SCAN+rVV10": "wurtzite", "r²SCAN": "wurtzite", "PBEsol": "wurtzite", "LDA": "wurtzite", "HSE06": "wurtzite"}, "changes": {"from": "GaN with Ca on 8.33% of the cation sites and Zr on 8.33% of the cation sites, as a (0001) film at 0% biaxial strain", "the layered hexagonal (held flat) phase's energy over the wurtzite phase's, in meV per formula unit": {"r²SCAN+rVV10": 96.8, "r²SCAN": 82.7, "PBEsol": 91.6, "LDA": 100.8, "HSE06": 84.3, "methods_agree_on_the_sign": "yes"}, "the wurtzite phase's gap, in eV": {"r²SCAN+rVV10": 0.09, "r²SCAN": 0.09, "PBEsol": 0.08, "LDA": 0.08, "HSE06": 0.09, "methods_agree_on_the_sign": "yes"}, "the wurtzite phase's last filled and first empty levels, in eV": {"HSE06": [0.02, 0.11]}}, "phases": {"wurtzite": {"search": "PET-MAD relaxed 17 starts, of which 17 kept this phase, and r²SCAN+rVV10 refined 1.", "r²SCAN+rVV10": {"a_A": 3.201, "c_A": 5.304, "c_over_a": 1.657, "mean_u": 0.3752, "least_and_most_buckling_of_a_column_A": [0.38, 0.76], "volume_per_cation_site_A3": 23.53, "by_element": {"Ga": {"coordination": 3.9, "bond_A": 1.937, "bader_charge_e": 1.65}, "Ca": {"coordination": 4.0, "bond_A": 2.245, "bader_charge_e": 1.45}, "Zr": {"coordination": 4.0, "bond_A": 2.061, "bader_charge_e": 2.3}, "N": {"coordination": 3.8, "bond_A": 1.953, "bader_charge_e": -1.69}}, "mean_stress_in_the_plane_GPa": -7.4}, "r²SCAN": {"a_A": 3.208, "c_A": 5.314}, "PBEsol": {"a_A": 3.204, "c_A": 5.31}, "LDA": {"a_A": 3.174, "c_A": 5.263}, "gap_eV": {"r²SCAN+rVV10": 2.16, "r²SCAN": 2.16, "PBEsol": 1.71, "LDA": 1.9, "HSE06": 3.04}}, "layered hexagonal (held flat)": {"r²SCAN+rVV10": {"a_A": 3.201, "c_A": 5.454, "c_over_a": 1.704, "mean_u": 0.5, "least_and_most_buckling_of_a_column_A": [0.0, 0.0], "volume_per_cation_site_A3": 24.19, "by_element": {"Ga": {"coordination": 3.2, "bond_A": 1.849, "bader_charge_e": 1.65}, "Ca": {"coordination": 4.1, "bond_A": 2.213, "bader_charge_e": 1.42}, "Zr": {"coordination": 4.0, "bond_A": 2.045, "bader_charge_e": 2.33}, "N": {"coordination": 3.0, "bond_A": 1.87, "bader_charge_e": -1.69}}, "mean_stress_in_the_plane_GPa": -19.6}, "r²SCAN": {"a_A": 3.208, "c_A": 5.576}, "PBEsol": {"a_A": 3.204, "c_A": 5.495}, "LDA": {"a_A": 3.174, "c_A": 5.412}, "gap_eV": {"r²SCAN+rVV10": 1.92, "r²SCAN": 1.85, "PBEsol": 1.47, "LDA": 1.64, "HSE06": 2.73}, "last_filled_and_first_empty_levels'_shifts_from_the_wurtzite_phase_eV": {"HSE06": [0.05, -0.26]}}}, "r²SCAN+rVV10_structure_of_the_wurtzite_phase": {"cell_A": [[9.602, 0.0, 0.0], [0.0, 11.087, 0.0], [0.0, 0.0, 10.607]], "fractional_positions": {"Ga": "0.9987 0.9999 0.9981; 0.1643 0.2466 0.9956; 0.0007 0.1627 0.2492; 0.1609 0.4062 0.2511; 0.9989 0.9989 0.5010; 0.1614 0.2496 0.5004; 0.9976 0.1655 0.7483; 0.1645 0.4107 0.7476; 0.0061 0.5020 0.9939; 0.1565 0.7564 0.0028; 0.9995 0.6710 0.2558; 0.1609 0.9257 0.2513; 0.9954 0.5017 0.5088; 0.1599 0.7567 0.5008; 0.9999 0.6677 0.7472; 0.1599 0.9172 0.7525; 0.3305 0.9976 0.9963; 0.5001 0.2529 0.0021; 0.3310 0.1712 0.2444; 0.5048 0.4040 0.2512; 0.5034 0.2458 0.4954; 0.3316 0.1584 0.7516; 0.3282 0.4912 0.0142; 0.5017 0.7509 0.9985; 0.5031 0.9290 0.2559; 0.5048 0.7543 0.5051; 0.4980 0.9151 0.7488; 0.8321 0.2518 0.9904; 0.6684 0.1607 0.2547; 0.6716 0.9969 0.5031; 0.8347 0.2463 0.5041; 0.6658 0.1645 0.7420; 0.8366 0.4174 0.7522; 0.6655 0.5010 0.9955; 0.8400 0.7506 0.9927; 0.8372 0.9228 0.2556; 0.6755 0.5001 0.5103; 0.8377 0.7526 0.5073; 0.6723 0.6704 0.7475; 0.8391 0.9153 0.7481", "Ca": "0.3351 0.0109 0.5004; 0.5023 0.4017 0.7542; 0.3298 0.6675 0.7701; 0.6651 0.0052 0.9911", "Zr": "0.3269 0.6721 0.2260; 0.3310 0.4952 0.4843; 0.8396 0.4128 0.2488; 0.6713 0.6751 0.2540", "N": "0.9973 0.0032 0.1838; 0.1604 0.2476 0.1804; 0.9982 0.1650 0.4348; 0.1438 0.4128 0.4324; 0.9987 0.0039 0.6848; 0.1644 0.2452 0.6868; 0.9975 0.1664 0.9341; 0.1680 0.4137 0.9366; 0.0109 0.5073 0.1817; 0.1485 0.7624 0.1875; 0.9967 0.6630 0.4383; 0.1481 0.9120 0.4282; 0.0016 0.4989 0.6916; 0.1488 0.7593 0.6800; 0.0040 0.6642 0.9341; 0.1629 0.9176 0.9407; 0.3322 0.0025 0.1885; 0.5058 0.2431 0.1869; 0.3299 0.2015 0.4203; 0.5220 0.4138 0.4356; 0.3271 0.9939 0.7090; 0.4953 0.2183 0.6701; 0.3340 0.1679 0.9400; 0.4954 0.4218 0.9660; 0.3323 0.4842 0.2080; 0.5057 0.7657 0.1847; 0.3332 0.6782 0.4296; 0.5205 0.9085 0.4328; 0.3152 0.4897 0.6677; 0.5161 0.7547 0.6824; 0.3270 0.6622 0.9959; 0.4781 0.9026 0.9295; 0.6718 0.9998 0.2026; 0.8332 0.2417 0.1804; 0.6720 0.1646 0.4383; 0.8357 0.4141 0.4431; 0.6714 0.9967 0.6910; 0.8342 0.2521 0.6866; 0.6632 0.1966 0.9201; 0.8371 0.4215 0.9418; 0.6634 0.5001 0.1862; 0.8434 0.7566 0.1824; 0.6728 0.6643 0.4461; 0.8361 0.9145 0.4404; 0.6857 0.5085 0.6879; 0.8372 0.7507 0.6884; 0.6682 0.6675 0.9396; 0.8536 0.9068 0.9275"}}, "run_times": ["one phase's search with PET-MAD, and its r²SCAN+rVV10 relaxations in our DFT code, 2 runs (96 atoms): 117 to 131 s each on 8 vCPUs (AMD EPYC).", "one phase's r²SCAN+rVV10 relaxations in our DFT code as a clamped film, with starts and steps from PET-MAD (96 atoms): 216 s on 8 vCPUs (AMD EPYC).", "one route's r²SCAN+rVV10 relaxations and elastic bands in our DFT code, with starts and steps from PET-MAD (96 atoms): 1,829 s on 8 vCPUs (AMD EPYC 9755).", "r²SCAN+rVV10 single points in our DFT code, with a search for lower electronic states and Bader charges (96 atoms): 770 s on 8 vCPUs (AMD EPYC 9755).", "the phases, bands and saddle relaxed again in r²SCAN, in our DFT code, with steps from PET-MAD (96 atoms): 1,631 s on 8 vCPUs (AMD EPYC 9755).", "r²SCAN single points in our DFT code, with a search for lower electronic states (96 atoms): 285 s on 8 vCPUs (AMD EPYC 9755).", "the phases, bands and saddle relaxed again in PBEsol, in our DFT code, with steps from PET-MAD (96 atoms): 400 s on 8 vCPUs (AMD EPYC 9755).", "PBEsol single points in our DFT code, with a search for lower electronic states (96 atoms): 89 s on 8 vCPUs (AMD EPYC 9755).", "the phases, bands and saddle relaxed again in LDA, in our DFT code, with steps from PET-MAD (96 atoms): 868 s on 8 vCPUs (AMD EPYC 9755).", "LDA single points in our DFT code, with a search for lower electronic states (96 atoms): 71 s on 8 vCPUs (AMD EPYC 9755).", "HSE06 single points in our DFT code, with a search for lower electronic states (96 atoms): 31 s on one H100."]}